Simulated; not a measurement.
{"formula": "Ba3SnTe4", "space_group": "P4/mmm", "property": "Bader charges", "method": {"name": "r²SCAN+rVV10, with Bader's analysis of the density", "program": "our DFT code", "known_error": "In our tests on over 100 crystals, our DFT code's and VASP's mean charges of an element differed by 0.01 e in the median, and by about 0.3 e at most, in perchlorates, where our DFT code's match a calculation with all the electrons."}, "notes": ["Sites are numbered by element in the order of the structure's list, and are given only where an element's atoms differ by 0.05 e or more.", "A Bader charge is not an oxidation state: in a salt it's usually smaller, and in an alloy it also counts how the atoms share the space.", "Our own script averages the atoms' charges, and gives any maximum of the density on a bond between two like atoms of a non-metal or metalloid to those atoms.", "The values leave out spin–orbit coupling.", "The remaining notes are on the crystal's structure and ground state.", "Without spin–orbit coupling, a narrow gap in r²SCAN+rVV10 of a compound of Sb, Te, Hg or Tl can be too wide as well as too narrow.", "With spin–orbit coupling a gap in r²SCAN+rVV10 is usually too narrow, so it needn't be nearer the real one than the gap without."], "values": {"mean_charges_e": {"Ba": 1.39, "Sn": 0.75, "Te": -1.23}, "charges_of_unlike_sites_e": {"Te1": -1.41, "Te2": -0.96, "Te3": -1.28}, "mean_basin_volumes_Å3": {"Ba": 29.0, "Sn": 30.8, "Te": 51.9}}, "structure": {"cell": {"a": 4.863, "c": 13.746}, "sites": [["Ba", "1a", 0, 0, 0], ["Ba", "2h", 0.5, 0.5, 0.2551], ["Sn", "1b", 0, 0, 0.5], ["Te", "1c", 0.5, 0.5, 0], ["Te", "1d", 0.5, 0.5, 0.5], ["Te", "2g", 0, 0, 0.2601]], "relaxed_in": "r²SCAN+rVV10", "starting_structure": "a calculated one from the Alexandria database"}, "ground_state": {"method": "r²SCAN+rVV10", "program": "our DFT code", "energy_above_hull_meV_per_atom": 59, "magnetic_order": "none"}, "run_times": {"this_property": ["Our DFT code, r²SCAN+rVV10 single point with Bader charges (8 atoms, 128 k-points): 21 s on 4 vCPUs (AMD EPYC)."]}}